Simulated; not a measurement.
{"formula": "YPt3Ga2", "space_group": "P6_3/mmc", "property": "electric field gradients and quadrupole couplings", "method": {"name": "r²SCAN", "program": "dft", "known_error": "These runs use's own PAW data, which differ from the ground state's."}, "notes": ["The gradients are for atoms at rest. Vzz is the tensor's principal value of largest size. A coupling is the size of eQVzz/h, for the isotope's tabulated quadrupole moment Q (Stone, IAEA, INDC(NDS)-0833, 2021). A site's number counts its element's sites in the structure's order.", "Spin–orbit coupling is left out, which can move the gradients at and beside Pt. In our tests it moved some heavy elements' by next to nothing, and Bi's in Bi₂Se₃ by over half."], "caution": "Some of these results are doubtful; see the notes after them.", "structure": {"cell": {"a": 4.364, "c": 12.467}, "sites": [["Y", "2b", 0, 0, 0.25], ["Pt", "2a", 0, 0, 0], ["Pt", "4f", "1/3", "2/3", 0.123], ["Ga", "4f", "1/3", "2/3", 0.5846]], "relaxed_in": "r²SCAN", "starting_structure": "a calculated one from the Alexandria database"}, "values": {"sites": {"Y": {"Vzz_1e21_V_per_m2": -3.74, "asymmetry": 0.0}, "Pt1": {"Vzz_1e21_V_per_m2": 3.21, "asymmetry": 0.0, "Vzz_axis": "along c"}, "Pt2": {"Vzz_1e21_V_per_m2": 1.99, "asymmetry": 0.0, "Vzz_axis": "along c (towards a neighbouring Ga)"}, "Ga": {"Vzz_1e21_V_per_m2": 5.11, "asymmetry": 0.0, "isotope": "69Ga", "quadrupole_coupling_size_MHz": 21.1, "highest_NQR_line_MHz": 10.6}}}, "ground_state": {"method": "r²SCAN", "program": "dft", "energy_above_hull_meV_per_atom": 0, "magnetic_order": "none"}, "notes_on_the_results": {"notes": ["At Pt1, a coarser mesh of k-points changes the gradient by 18%.", "At Pt2, a coarser mesh of k-points changes the gradient by 13%.", "By Löwdin's projections in the DFT code, Pt1's d orbitals hold 9.01 electrons, and dxy + dx²−y² − (dxz + dyz)/2 − dz² is 0.00, with z along the axis of Vzz; Pt2's d orbitals hold 8.99 electrons, and dxy + dx²−y² − (dxz + dyz)/2 − dz² is −0.06, with z along the axis of Vzz. These counts move charge from anions to cations, so they compare only between sites with like neighbours, and to about 0.03 electron. A positive imbalance makes Vzz more positive, but uneven p orbitals, which aren't counted, often outweigh it.", "The gradient at Pt1 and Pt2 is what is left of large parts that cancel.", "At Y and Ga, a coarser mesh of k-points may change the gradient by up to a quarter, or by 0.04 × 10²¹ V/m² where it is small.", "We haven't compared a gradient at Pt1 and Pt2 with measurement, so the known error doesn't cover it."]}, "run_times": {"this_property": ["r²SCAN single point with electric field gradients (12 atoms, 1,125 k-points): 1.8 min on 4 vCPUs (Intel Xeon).", "r²SCAN single point with electric field gradients on a coarser k-mesh as a check (12 atoms, 484 k-points): 33 s on 4 vCPUs (Intel Xeon).", "r²SCAN single point (12 atoms, 484 k-points): 28 s on 4 vCPUs (AMD EPYC).", "Together these used 11 vCPU-minutes."]}}